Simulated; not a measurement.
{"material": "Ta(110) on Ti-ended Ti₅Si₃(10−11) (Mn₅Si₃ structure)", "family": "metal films on silicides and a germanide", "design": {"metal": "Ta(110)", "substrate": "Ti5Si3(10-11):Ti"}, "interface": "Ta(110) on Ti-ended Ti₅Si₃(10−11) (Mn₅Si₃ structure)", "metal_structure": "bcc", "model": "A clean film on a clean face, at 0 K. It is strained to a common cell with at least six of its atoms to a layer, and never to a smaller one or a multiple of that, even where the two lattices match, so it usually meets the face at many different sites. The work of adhesion is the work to part them, or twice the metal's surface energy if that is less. The contact angle follows from it by the Young–Dupré equation.", "method": "r²SCAN+rVV10 with PAW at 450 eV, in the DFT code. The learned potential PET-MAD searched for the face's reconstruction and the film's placing, and DFT relaxed the lowest that it found, with the ceramic's lower half held and the film's outer layers rigid. There is no dipole correction. Each material's crystal and surface energy, and an insulator's band edges, were calculated once beforehand, and aren't among this design's timed runs.", "check_against_measurements": {"summary": "No measurement of wetting was found for these crystals, so the values are unchecked. On insulating oxides and halides, the same method's changes were 0.73 J/m² off, against 0.84 for predicting none.", "properties": {}}, "warnings": ["This face's ending names its highest atoms, or an ionic crystal's highest cation, which needn't make up its whole outer plane."], "work_of_adhesion_J_per_m2": 4.26, "work_to_part_J_per_m2": 4.26, "work_to_part_before_sides_relax_J_per_m2": 4.81, "work_to_part_by_PET_MAD_J_per_m2": 3.82, "given_back_as_sides_relax_J_per_m2": {"film": 0.34, "ceramic": 0.22}, "contact_angle_degrees": 61, "metal_surface_energy_J_per_m2": 2.86, "ceramic_surface_energy_mean_of_both_faces_J_per_m2": 2.6, "first_layer_above_highest_ceramic_atom_angstrom": 1.81, "first_layer_to_nearest_ceramic_atom": {"Ta–Ti": {"least_angstrom": 2.44, "mean_angstrom": 2.79, "film_atoms": 16, "film_atoms_near_the_least": 9, "near_means_within_angstrom": 0.35}, "Ta–Si": {"least_angstrom": 2.51, "mean_angstrom": 3.08, "film_atoms": 16, "film_atoms_near_the_least": 9, "near_means_within_angstrom": 0.35}}, "in_the_top_angstrom_of_a_cell_of_the_bare_face": "5 Ti and 2 Si", "area_angstrom2": 122.1, "film_principal_strains": [0.0415, -0.0461], "angle_as_laid_between_film_shortest_in_plane_bond_and_face_shortest_repeat_degrees": 20.2, "k_mesh": [4, 2, 1], "crystals": ["Ti₅Si₃ is indexed in P63/mcm, with a = 7.432 Å, c = 5.100 Å, as DFT relaxed it. It started from the Crystallography Open Database's entry 1541130, which PET-MAD relaxed first."], "structure_relaxed_by_PET_MAD": {"cell_angstrom": [[3.064, -6.771, 0.0], [14.963, 6.771, 0.0], [0.0, 0.0, 30.971]], "elements": ["Ti", "Ti", "Ti", "Ti", "Si", "Si", "Ti", "Ti", "Ti", "Ti", "Si", "Si", "Ti", "Ti", "Si", "Si", "Ti", "Ti", "Ti", "Ti", "Si", "Si", "Ti", "Ti", "Ti", "Ti", "Si", "Si", "Ti", "Ti", "Si", "Si", "Ti", "Ti", "Ti", "Ti", "Si", "Si", "Ti", "Ti", "Ti", "Ti", "Si", "Si", "Ti", "Ti", "Si", "Si", "Ti", "Ti", "Ti", "Ti", "Si", "Si", "Ti", "Ti", "Ti", "Ti", "Si", "Si", "Ti", "Ti", "Si", "Si", "Ti", "Ti", "Ti", "Ti", "Si", "Si", "Ti", "Ti", "Ti", "Ti", "Si", "Si", "Ti", "Ti", "Si", "Si", "Ti", "Ti", "Ti", "Ti", "Si", "Si", "Ti", "Ti", "Ti", "Ti", "Si", "Si", "Ti", "Ti", "Si", "Si", "Ta", "Ta", "Ta", "Ta", "Ta", "Ta", "Ta", "Ta", "Ta", "Ta", "Ta", "Ta", "Ta", "Ta", "Ta", "Ta", "Ta", "Ta", "Ta", "Ta", "Ta", "Ta", "Ta", "Ta", "Ta", "Ta", "Ta", "Ta", "Ta", "Ta", "Ta", "Ta", "Ta", "Ta", "Ta", "Ta", "Ta", "Ta", "Ta", "Ta", "Ta", "Ta", "Ta", "Ta", "Ta", "Ta", "Ta", "Ta", "Ta", "Ta", "Ta", "Ta", "Ta", "Ta", "Ta", "Ta", "Ta", "Ta", "Ta", "Ta", "Ta", "Ta", "Ta", "Ta"], "positions_angstrom": [[11.219, 4.163, 16.462], [5.389, -2.587, 16.516], [16.192, 4.024, 16.256], [10.413, -2.815, 16.383], [14.211, -0.1, 16.221], [5.487, 0.041, 16.419], [16.8, -0.506, 16.303], [8.032, -0.491, 16.168], [9.296, 2.046, 15.787], [3.345, -4.655, 15.974], [10.554, -0.291, 15.935], [1.258, -0.255, 15.65], [12.307, 1.538, 15.671], [6.283, -5.279, 15.719], [13.736, 3.648, 15.961], [7.813, -3.067, 15.663], [12.383, -1.561, 14.761], [3.383, -1.446, 14.884], [15.287, 1.814, 14.767], [6.332, 1.825, 14.828], [10.849, 3.237, 14.111], [4.853, -3.48, 14.203], [12.32, 5.465, 14.203], [6.337, -1.243, 14.233], [15.235, 4.804, 13.819], [9.351, -1.912, 13.875], [17.306, 0.504, 13.906], [8.234, 0.499, 13.786], [10.837, 0.758, 13.539], [1.875, 0.845, 13.486], [13.441, 0.411, 13.46], [4.435, 0.448, 13.47], [8.519, 2.852, 12.854], [2.563, -3.913, 12.889], [13.103, 2.85, 12.838], [7.134, -3.874, 12.92], [11.284, -1.452, 12.255], [2.274, -1.442, 12.283], [13.886, -1.838, 12.152], [4.865, -1.827, 12.181], [15.364, 0.841, 11.842], [6.338, 0.846, 11.826], [13.403, 5.186, 11.84], [7.457, -1.575, 11.865], [9.38, 0.168, 11.488], [0.356, 0.174, 11.515], [10.764, 2.396, 11.452], [4.805, -4.356, 11.433], [15.363, 3.892, 10.842], [9.413, -2.878, 10.842], [12.389, 0.508, 10.842], [3.375, 0.508, 10.842], [16.982, 1.991, 10.234], [7.968, 1.991, 10.234], [12.412, -2.539, 10.189], [3.399, -2.539, 10.189], [12.416, 3.558, 9.853], [6.466, -3.212, 9.853], [14.334, -0.794, 9.799], [5.32, -0.794, 9.799], [13.876, 6.239, 9.484], [7.926, -0.532, 9.484], [10.522, -0.913, 9.426], [1.508, -0.913, 9.426], [14.673, 1.546, 8.8], [5.66, 1.546, 8.8], [10.206, 1.57, 8.846], [4.256, -5.201, 8.846], [14.302, 3.977, 8.15], [8.352, -2.794, 8.15], [10.954, -3.182, 8.166], [1.94, -3.182, 8.166], [12.413, -0.475, 7.784], [3.4, -0.475, 7.784], [10.524, 3.932, 7.892], [4.575, -2.839, 7.892], [15.479, -1.081, 7.456], [6.465, -1.081, 7.456], [16.929, 1.095, 7.441], [7.916, 1.095, 7.441], [12.43, 2.54, 6.953], [6.48, -4.231, 6.953], [9.557, -0.859, 6.923], [0.543, -0.859, 6.923], [14.038, 0.689, 6.247], [5.025, 0.689, 6.247], [15.476, 2.793, 6.05], [6.462, 2.793, 6.05], [9.657, 2.32, 6.084], [3.708, -4.45, 6.084], [11.524, -2.214, 5.814], [2.51, -2.214, 5.814], [10.97, 4.899, 5.5], [5.021, -1.872, 5.5], [13.635, 4.437, 5.65], [7.685, -2.334, 5.65], [10.173, -8.363, 18.469], [10.194, -5.359, 18.211], [9.784, -2.396, 18.691], [12.76, -6.266, 18.324], [12.468, -3.347, 18.441], [12.316, -0.475, 18.088], [15.198, -4.222, 18.382], [14.975, -1.163, 18.581], [17.842, -4.972, 17.994], [17.581, -2.124, 18.462], [17.354, 0.95, 18.521], [20.4, -2.918, 18.51], [19.864, -0.082, 18.175], [19.874, 2.766, 18.557], [22.482, -0.798, 18.55], [7.558, -4.548, 18.104], [6.034, -2.683, 20.793], [8.896, -6.493, 20.734], [8.618, -3.615, 20.757], [11.52, -7.361, 20.749], [11.281, -4.408, 20.76], [11.134, -1.395, 20.777], [13.934, -5.255, 20.738], [13.716, -2.312, 20.791], [13.509, 0.681, 20.634], [16.34, -3.146, 20.766], [16.151, -0.174, 20.811], [18.953, -3.998, 20.733], [18.804, -1.027, 20.775], [18.56, 1.917, 20.812], [21.411, -1.899, 20.84], [21.221, 1.075, 20.685], [10.295, -8.43, 23.141], [10.081, -5.468, 23.141], [9.867, -2.506, 23.141], [12.718, -6.314, 23.141], [12.504, -3.352, 23.141], [12.29, -0.39, 23.141], [15.14, -4.198, 23.141], [14.926, -1.236, 23.141], [17.776, -5.045, 23.141], [17.563, -2.082, 23.141], [17.349, 0.88, 23.141], [20.199, -2.929, 23.141], [19.985, 0.034, 23.141], [19.772, 2.996, 23.141], [22.622, -0.813, 23.141], [7.445, -4.622, 23.141], [6.02, -2.717, 25.471], [8.87, -6.526, 25.471], [8.656, -3.564, 25.471], [11.506, -7.372, 25.471], [11.292, -4.41, 25.471], [11.079, -1.448, 25.471], [13.929, -5.256, 25.471], [13.715, -2.294, 25.471], [13.501, 0.668, 25.471], [16.352, -3.14, 25.471], [16.138, -0.178, 25.471], [18.988, -3.987, 25.471], [18.774, -1.024, 25.471], [18.56, 1.938, 25.471], [21.41, -1.871, 25.471], [21.197, 1.092, 25.471]]}, "structure_relaxed_by_DFT": {"cell_angstrom": [[3.064, -6.771, 0.0], [14.963, 6.771, 0.0], [0.0, 0.0, 30.971]], "elements": ["Ti", "Ti", "Ti", "Ti", "Si", "Si", "Ti", "Ti", "Ti", "Ti", "Si", "Si", "Ti", "Ti", "Si", "Si", "Ti", "Ti", "Ti", "Ti", "Si", "Si", "Ti", "Ti", "Ti", "Ti", "Si", "Si", "Ti", "Ti", "Si", "Si", "Ti", "Ti", "Ti", "Ti", "Si", "Si", "Ti", "Ti", "Ti", "Ti", "Si", "Si", "Ti", "Ti", "Si", "Si", "Ti", "Ti", "Ti", "Ti", "Si", "Si", "Ti", "Ti", "Ti", "Ti", "Si", "Si", "Ti", "Ti", "Si", "Si", "Ti", "Ti", "Ti", "Ti", "Si", "Si", "Ti", "Ti", "Ti", "Ti", "Si", "Si", "Ti", "Ti", "Si", "Si", "Ti", "Ti", "Ti", "Ti", "Si", "Si", "Ti", "Ti", "Ti", "Ti", "Si", "Si", "Ti", "Ti", "Si", "Si", "Ta", "Ta", "Ta", "Ta", "Ta", "Ta", "Ta", "Ta", "Ta", "Ta", "Ta", "Ta", "Ta", "Ta", "Ta", "Ta", "Ta", "Ta", "Ta", "Ta", "Ta", "Ta", "Ta", "Ta", "Ta", "Ta", "Ta", "Ta", "Ta", "Ta", "Ta", "Ta", "Ta", "Ta", "Ta", "Ta", "Ta", "Ta", "Ta", "Ta", "Ta", "Ta", "Ta", "Ta", "Ta", "Ta", "Ta", "Ta", "Ta", "Ta", "Ta", "Ta", "Ta", "Ta", "Ta", "Ta", "Ta", "Ta", "Ta", "Ta", "Ta", "Ta", "Ta", "Ta"], "positions_angstrom": [[11.185, 4.138, 16.418], [5.4, -2.55, 16.497], [16.186, 3.975, 16.232], [10.548, -3.04, 16.235], [14.204, -0.114, 16.155], [5.464, 0.097, 16.392], [16.793, -0.516, 16.292], [8.031, -0.378, 16.145], [9.396, 1.956, 15.725], [3.372, -4.661, 15.939], [10.574, -0.425, 16.028], [1.234, -0.28, 15.618], [12.288, 1.5, 15.661], [6.277, -5.248, 15.693], [13.72, 3.639, 15.924], [7.879, -2.998, 15.735], [12.378, -1.599, 14.718], [3.361, -1.487, 14.858], [15.291, 1.803, 14.728], [6.278, 1.822, 14.736], [10.845, 3.207, 14.051], [4.844, -3.481, 14.182], [12.326, 5.438, 14.181], [6.323, -1.245, 14.22], [15.231, 4.801, 13.779], [9.338, -1.901, 13.831], [17.316, 0.492, 13.909], [8.205, 0.497, 13.733], [10.809, 0.717, 13.563], [1.869, 0.842, 13.462], [13.434, 0.408, 13.458], [4.412, 0.444, 13.456], [8.507, 2.845, 12.825], [2.561, -3.927, 12.861], [13.104, 2.841, 12.815], [7.118, -3.868, 12.917], [11.282, -1.461, 12.244], [2.272, -1.447, 12.267], [13.882, -1.841, 12.142], [4.86, -1.828, 12.167], [15.369, 0.834, 11.845], [6.332, 0.841, 11.816], [13.399, 5.171, 11.829], [7.46, -1.573, 11.867], [9.38, 0.169, 11.473], [0.342, 0.17, 11.506], [10.778, 2.392, 11.473], [4.811, -4.357, 11.433], [15.363, 3.892, 10.842], [9.413, -2.878, 10.842], [12.389, 0.508, 10.842], [3.375, 0.508, 10.842], [16.982, 1.991, 10.234], [7.968, 1.991, 10.234], [12.412, -2.539, 10.189], [3.399, -2.539, 10.189], [12.416, 3.558, 9.853], [6.466, -3.212, 9.853], [14.334, -0.794, 9.799], [5.32, -0.794, 9.799], [13.876, 6.239, 9.484], [7.926, -0.532, 9.484], [10.522, -0.913, 9.426], [1.508, -0.913, 9.426], [14.673, 1.546, 8.8], [5.66, 1.546, 8.8], [10.206, 1.57, 8.846], [4.256, -5.201, 8.846], [14.302, 3.977, 8.15], [8.352, -2.794, 8.15], [10.954, -3.182, 8.166], [1.94, -3.182, 8.166], [12.413, -0.475, 7.784], [3.4, -0.475, 7.784], [10.524, 3.932, 7.892], [4.575, -2.839, 7.892], [15.479, -1.081, 7.456], [6.465, -1.081, 7.456], [16.929, 1.095, 7.441], [7.916, 1.095, 7.441], [12.43, 2.54, 6.953], [6.48, -4.231, 6.953], [9.557, -0.859, 6.923], [0.543, -0.859, 6.923], [14.038, 0.689, 6.247], [5.025, 0.689, 6.247], [15.476, 2.793, 6.05], [6.462, 2.793, 6.05], [9.657, 2.32, 6.084], [3.708, -4.45, 6.084], [11.524, -2.214, 5.814], [2.51, -2.214, 5.814], [10.97, 4.899, 5.5], [5.021, -1.872, 5.5], [13.635, 4.437, 5.65], [7.685, -2.334, 5.65], [10.136, -8.308, 18.391], [10.181, -5.299, 18.186], [9.756, -2.209, 18.388], [12.782, -6.11, 18.306], [12.445, -3.271, 18.379], [12.361, -0.415, 18.069], [15.216, -4.174, 18.326], [15.023, -1.167, 18.491], [17.839, -4.98, 17.924], [17.625, -2.106, 18.395], [17.36, 0.996, 18.462], [20.448, -2.913, 18.46], [19.801, -0.104, 18.13], [19.916, 2.749, 18.503], [22.42, -0.729, 18.509], [7.602, -4.494, 18.04], [6.058, -2.626, 20.716], [8.887, -6.418, 20.676], [8.65, -3.502, 20.633], [11.507, -7.289, 20.659], [11.279, -4.334, 20.682], [11.095, -1.352, 20.676], [13.932, -5.186, 20.702], [13.714, -2.234, 20.71], [13.494, 0.738, 20.569], [16.33, -3.098, 20.702], [16.131, -0.127, 20.737], [18.955, -3.953, 20.674], [18.784, -0.984, 20.725], [18.544, 1.952, 20.756], [21.41, -1.848, 20.782], [21.239, 1.139, 20.616], [10.294, -8.371, 23.022], [10.081, -5.409, 23.022], [9.867, -2.446, 23.022], [12.717, -6.255, 23.022], [12.503, -3.293, 23.022], [12.29, -0.331, 23.022], [15.14, -4.139, 23.022], [14.926, -1.177, 23.022], [17.776, -4.986, 23.022], [17.562, -2.023, 23.022], [17.349, 0.939, 23.022], [20.199, -2.87, 23.022], [19.985, 0.093, 23.022], [19.771, 3.055, 23.022], [22.621, -0.754, 23.022], [7.444, -4.562, 23.022], [6.019, -2.658, 25.353], [8.869, -6.467, 25.353], [8.656, -3.504, 25.353], [11.506, -7.313, 25.353], [11.292, -4.351, 25.353], [11.078, -1.388, 25.353], [13.928, -5.197, 25.353], [13.715, -2.235, 25.353], [13.501, 0.727, 25.353], [16.351, -3.081, 25.353], [16.137, -0.119, 25.353], [18.987, -3.928, 25.353], [18.774, -0.965, 25.353], [18.56, 1.997, 25.353], [21.41, -1.812, 25.353], [21.196, 1.151, 25.353]]}, "run_times": ["search of a film's placings with PET-MAD (160 atoms): 190 s on 16 vCPUs (AMD EPYC).", "r²SCAN+rVV10 relaxation of a slab, 5 runs (64 to 160 atoms): 77 to 1,305 s each on 16 vCPUs (AMD EPYC, Intel Xeon)."]}